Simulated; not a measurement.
{"formula": "NaAg2TcF8", "space_group": "P2/m", "property": "band gap", "method": {"name": "HSE06, without phonons or spin–orbit coupling", "program": "dft", "known_error": "In our one test on a magnet of a 4d or 5d metal HSE06's gap was about 2 eV wider than the measured one, and in 44 magnetic insulators of 3d metals it missed by 0.7 eV on average."}, "notes": ["Whether the gap is direct is judged in the zone of the magnetic cell, which is twice as large as the crystal's primitive cell and folds its bands.", "The remaining notes are on the crystal's structure and ground state.", "r²SCAN+rVV10 can choose the wrong magnetic order, or give one to a crystal that really has none."], "caution": "The crystal's structure or ground state is in some doubt; see the notes after the results.", "values": {"band_gap_eV": 0.8, "gap_type": "indirect", "least_direct_gap_eV": 0.89}, "structure": {"cell": {"a": 4.662, "b": 6.982, "c": 5.274, "beta": 96.67}, "sites": [["Na", "1a", 0, 0, 0], ["Ag", "2l", 0.5, 0.2476, 0.5], ["Tc", "1b", 0, 0.5, 0], ["F", "2m", 0.3968, 0, 0.2596], ["F", "2n", 0.3657, 0.5, 0.2233], ["F", "4o", 0.1129, 0.2951, 0.7856]], "relaxed_in": "r²SCAN+rVV10", "starting_structure": "a calculated one from the Alexandria database"}, "ground_state": {"method": "r²SCAN+rVV10", "program": "dft", "energy_above_hull_meV_per_atom": 46, "band_gap_eV": 0.17, "magnetic_order": "antiferromagnetic"}, "notes_on_the_results": {"notes": ["The remaining notes are on the crystal's structure and ground state.", "The crystal's relaxation moved far from the starting structure."]}, "run_times": {"this_property": ["HSE06 single point with band energies, 3 runs (24 atoms, 24 k-points, spin-polarised): from 52 s to 94 s (both of those: bands at 6 k-points) on 16 vCPUs (Intel Xeon), summing to 4.0 min.", "PBEsol+U single point, 6 runs (24 atoms, 8 k-points, spin-polarised): 18 to 28 s each on 4 vCPUs (Intel Xeon), summing to 2.2 min.", "PBEsol+U search for the lowest filling of the orbitals (24 atoms, 8 k-points, spin-polarised, light settings): 25 s on 4 vCPUs (Intel Xeon).", "Together these used 74 vCPU-minutes."]}}